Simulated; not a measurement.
{"formula": "SiC", "space_group": "F-43m", "property": "a dopant's or impurity's charge states, levels and formation energy", "of": {"defect": "Pt on Si's site"}, "series": ["Guests on Si's site in SiC (F-43m)", "Pt on Si's site in different crystals"], "results": {"r²SCAN": {"method": {"name": "r²SCAN supercell at one k-point, searched from several starting structures in PBEsol, corrected for its size, and set against HSE06's band edges, with the energies of the states that are stable or nearly so from a larger supercell of 144 atoms", "program": "VASP 6.6.1 for the supercells and the alignment of the band edges, and our DFT code for the host's permittivities, gap in HSE06 and competing phases, with our own scripts for the search, the relaxations and the size correction", "known_error": "As it's run here, against 33 measured levels of 4d and 5d metals on a site (21 in Si or Ge), this method was 0.18 eV off on average, or 14% of the gap (35% at worst), and mostly too high, where guessing mid-gap is 26% off. Any that it didn't find in the gap (5) count as at its edge. That passed our mark. The tests of the method as it's run here weren't blind: the calculation, and our rules for which values count, were refined after results on those cases had been seen, though nothing was fitted to them. Formation energies were checked only for 8 interstitial 3d metals in Si, and were 0.43 eV (16%) from measured ones on average, and mostly too low.", "formation_energies": "They are VASP's, all lowered by 0.03 eV, which is our DFT code's difference from it on single points at a charge of +1, each with its own elements. That is because VASP's PAW files here are lighter."}, "values": {"host_band_gap_in_HSE06_eV": 2.23, "stable_charges": [2, 1, 0, -1], "transition_levels": [{"charges": "+2/+1", "above_valence_band_eV": 0.9, "below_conduction_band_eV": 1.32}, {"charges": "+1/0", "above_valence_band_eV": 1.4, "below_conduction_band_eV": 0.83}, {"charges": "0/-1", "above_valence_band_eV": 1.89, "below_conduction_band_eV": 0.34}], "formation_energy_with_fermi_level_at_valence_band_top_eV": {"+2": 3.21, "+1": 4.12, "0": 5.51, "-1": 7.4, "-2": 10.26}, "formation_energy_with_fermi_level_in_mid_gap_eV": 5.23, "growth_for_these_energies": {"favours_the_defect": "most", "chemical_potentials_from_elements_at_0_K_eV": {"Pt": -0.86, "Si": -0.59}, "in_equilibrium_with": ["elemental C", "solid Pt₂Si from the Materials Project"]}, "unpaired_electrons": {"+2": 0, "+1": 1, "0": null, "-1": 3}, "capture_of_a_carrier": {"charge_before": 2, "captures": "electron", "zero_phonon_line_eV": 1.32, "relaxation_energy_eV": 0.3, "mean_phonon_energy_meV": 85, "huang_rhys_factor": 3.5, "classical_barrier_to_nonradiative_capture_eV": 0.89, "emission_peak_if_radiative_eV": 1.03, "emission_width_at_300_K_eV": 0.39}}, "bader_charges": {"method": "Bader's partition of r²SCAN's density in our DFT code, on VASP's structures and spins, in units of e. They are usually much smaller than formal charges.", "by_the_cell's_charge": {"+2": {"guest": 0.5, "atom_that_it_replaces": 2.89, "nearest_neighbours": [{"element": "C", "count": 4, "mean_charge": -2.04, "in_the_perfect_crystal": -2.89}]}, "+1": {"guest": 0.42, "atom_that_it_replaces": 2.89, "nearest_neighbours": [{"element": "C", "count": 4, "mean_charge": -2.16, "in_the_perfect_crystal": -2.89}]}, "0": {"guest": 0.32, "atom_that_it_replaces": 2.89, "nearest_neighbours": [{"element": "C", "count": 4, "mean_charge": -2.29, "in_the_perfect_crystal": -2.89}]}, "−1": {"guest": 0.21, "atom_that_it_replaces": 2.89, "nearest_neighbours": [{"element": "C", "count": 4, "mean_charge": -2.41, "in_the_perfect_crystal": -2.89}]}}}, "second_code": {"method": "Our DFT code repeated the stable states in r²SCAN as single points on VASP's structures and spins, with its own PAW files and its own energies of the elements. It then searched each for a lower electronic state, with the spin free and the atoms held. The structures, the band edges, any change in a larger supercell and any hydrogen-like estimate are taken from the first calculation, so those aren't checked.", "levels_above_valence_band": {"(+2/+1)": {"VASP_eV": 0.9, "dft_eV": 0.93, "difference_as_percent_of_the_gap": 1.0}, "(+1/0)": {"VASP_eV": 1.4, "dft_eV": 1.41, "difference_as_percent_of_the_gap": 0.4}, "(0/−1)": {"VASP_eV": 1.89, "dft_eV": 1.89, "difference_as_percent_of_the_gap": 0.1}}, "formation_energy_from_the_elements_in_mid_gap": {"VASP_eV": 4.99, "dft_eV": 4.96, "difference_as_percent": -0.6}, "search_by_charge": {"+2": "It found no state more than 0.05 eV lower.", "+1": "It found no state more than 0.05 eV lower.", "0": "It found no state more than 0.05 eV lower.", "−1": "It found no state more than 0.05 eV lower."}}, "g0w0": {"method": "Our DFT code ran G₀W₀ from r²SCAN, without spin–orbit coupling, on the host's own cell, with a k-mesh of 6×6×6, and on the defect's closed shells, with the supercell's 72 sites and one k-point. A closed shell's quasiparticle gives the level with the atoms held, and our own code corrects that for the cell's size, taking its charge as a point. VASP's energy of the relaxation that follows is added where an electron leaves, and subtracted where one arrives. A level that takes several electrons at once is the mean of its steps. These levels weren't converged in the cell's size or checked against measurements, and a d or f level can depend strongly on the functional from which G₀W₀ starts.", "host's_gap_eV": 2.59, "levels": {"(+2/+1)": {"r²SCAN's_level_as_percent_of_HSE06's_gap": 41, "G₀W₀'s_level_above_its_valence_band_eV": 0.81, "as_percent_of_its_gap": 31, "steps": [{"from_charge": 2, "to_charge": 1, "G₀W₀'s_level_with_the_atoms_held_eV": 0.99, "r²SCAN's_relaxation_energy_eV": 0.3, "change_in_a_larger_supercell_eV": 0.12}]}}}}, "HSE06": {"method": {"name": "HSE06 supercell at one k-point, with the atoms relaxed from where r²SCAN left them after a search in PBEsol, and corrected for its size, with r²SCAN's changes of energy in a larger supercell of 144 atoms", "program": "Our DFT code, after the semilocal runs in VASP 6.6.1, with our own scripts for the search, the relaxations and the size correction", "known_error": "As it's run here, against 33 measured levels of 4d and 5d metals on a site (21 in Si or Ge), this method was 0.12 eV off on average, or 10% of the gap (32% at worst), and mostly too high, where guessing mid-gap is 26% off. Any that it didn't find in the gap (6) count as at its edge. That passed our mark. The tests of the method as it's run here weren't blind: the calculation, and our rules for which values count, were refined after results on those cases had been seen, though nothing was fitted to them."}, "values": {"host_band_gap_eV": 2.23, "stable_charges": [2, 1, 0, -1], "transition_levels": [{"charges": "+2/+1", "above_valence_band_eV": 0.72, "below_conduction_band_eV": 1.51}, {"charges": "+1/0", "above_valence_band_eV": 1.22, "below_conduction_band_eV": 1.01}, {"charges": "0/-1", "above_valence_band_eV": 1.72, "below_conduction_band_eV": 0.5}], "capture_of_a_carrier": {"charge_before": 0, "captures": "hole", "zero_phonon_line_eV": 1.22, "relaxation_energy_eV": 0.29, "mean_phonon_energy_meV": 81, "huang_rhys_factor": 3.6, "classical_barrier_to_nonradiative_capture_eV": 0.73, "emission_peak_if_radiative_eV": 0.93, "emission_width_at_300_K_eV": 0.38}}}, "DD-RSH-CAM": {"method": {"name": "DD-RSH-CAM supercell at one k-point, with the atoms relaxed from where r²SCAN left them after a search in PBEsol, and corrected for its size, with r²SCAN's changes of energy in a larger supercell of 144 atoms", "program": "Our DFT code, after the semilocal runs in VASP 6.6.1, with our own scripts for the search, the relaxations and the size correction", "known_error": "As it's run here, against 31 measured levels of 4d and 5d metals on a site (21 in Si or Ge), this method was 0.17 eV off on average, or 13% of the gap (32% at worst), and mostly too high, where guessing mid-gap is 25% off. Any that it didn't find in the gap (6) count as at its edge. That passed our mark. It gave no value for 2 more. The tests of the method as it's run here weren't blind: the calculation, and our rules for which values count, were refined after results on those cases had been seen, though nothing was fitted to them."}, "values": {"host_band_gap_eV": 2.44, "stable_charges": [2, 1, 0, -1], "transition_levels": [{"charges": "+2/+1", "above_valence_band_eV": 0.87, "below_conduction_band_eV": 1.58}, {"charges": "+1/0", "above_valence_band_eV": 1.36, "below_conduction_band_eV": 1.08}, {"charges": "0/-1", "above_valence_band_eV": 1.85, "below_conduction_band_eV": 0.59}], "capture_of_a_carrier": {"charge_before": 0, "captures": "hole", "zero_phonon_line_eV": 1.36, "relaxation_energy_eV": 0.29, "mean_phonon_energy_meV": 82, "huang_rhys_factor": 3.5, "classical_barrier_to_nonradiative_capture_eV": 1.01, "emission_peak_if_radiative_eV": 1.08, "emission_width_at_300_K_eV": 0.38}}}}, "agreement": "The functionals r²SCAN, HSE06 and DD-RSH-CAM agree that this defect can turn positive (a donor level) or negative (an acceptor level), and that it is stable at a charge of +2, +1, 0 and −1. A level counts here however deep it is, and needn't dope the crystal. Of the levels that can be compared, (0/−1) differs most: r²SCAN, HSE06 and DD-RSH-CAM put it 85%, 77% and 76% of the way up their gaps, and differ by 9% of the gap. These results aren't independent: the hybrids start from r²SCAN's structures and spins, or from each other's, and try no other charge, and r²SCAN takes HSE06's band edges.", "formation_energy_from_the_elements_in_mid_gap": {"about": "The guest comes from its element at 0 K, and any atom that it replaces returns to its own, so no compound limits their chemical potentials. The Fermi level is in the middle of HSE06's gap, and each method has its own lowest charge there. The elements have r²SCAN's structures and magnetic orders in each method, but for weak moments and moves worth under 0.05 eV, and any change that r²SCAN found in a larger supercell is added in each. Unless it's noted otherwise, the r²SCAN and rev-vdW-DF2 values are VASP's, shifted by our DFT code's difference from it on single points in r²SCAN. The HSE06 value comes from the same code and supercells as its levels, with no dispersion forces. The rev-vdW-DF2 value comes from single points in VASP on r²SCAN's structures and spins, at each charge within 0.5 eV of the lowest in r²SCAN. HSE06's and rev-vdW-DF2's formation energies haven't been checked against measurements. HSE06's value rests on elemental Pt, and a hybrid is poorly suited to a metal with partly filled d bands.", "r²SCAN": {"program": "VASP, shifted towards our DFT code", "charge": 1, "energy_eV": 4.96}, "HSE06": {"program": "our DFT code", "charge": 1, "energy_eV": 5.19, "by_charge_with_fermi_level_at_valence_band_top_eV": {"+2": 3.36, "+1": 4.08, "0": 5.29, "−1": 7.02}}, "rev-vdW-DF2": {"program": "VASP, shifted towards our DFT code", "charge": 1, "energy_eV": 4.87}, "agreement": {"on_the_sign": "they agree", "spread_eV": 0.32, "spread_as_percent_of_the_mean_size": 6}}, "explaining_quantities": {"about": "These are for the first supercell, and the charges that came out stable, except those whose energy is only an estimate. Each functional relaxes from the last one's structure, and stops once it's predicted to gain under 8 meV more (16 in r²SCAN, after its first step), so distances may be a few hundredths of an Å off its own minimum, or still the last one's. One k-point can split bonds that should be equal, by as much as 6% for a soft centre in a narrow gap, and so a splitting of that size doesn't show a real distortion. A guest's move off its site may be false too. Orbitals are Kohn–Sham ones at the supercell's one k-point, which misses the band edges, and count from that functional's own valence-band top with no correction for the cell's charge, so they aren't transition levels. The nearest atoms needn't all be bonded.", "host_band_edges_on_r²SCAN's_structure_with_the_mean_potentials_aligned": {"r²SCAN": {"valence_band_top_eV": 0.0, "conduction_band_bottom_eV": 1.72}, "HSE06": {"valence_band_top_eV": -0.49, "conduction_band_bottom_eV": 1.74}}, "host_static_permittivity_in_r²SCAN_principal_values": [9.9, 9.9, 9.9], "r²SCAN": {"moments_and_shares": "within VASP's atomic spheres", "nearest_atoms_of_the_replaced_atom_Å": {"C": [1.89, 1.89, 1.89, 1.89]}, "by_charge": {"+2": {"no_atom_moved_in_this_functional": true, "nearest_atoms_Å": {"C": [1.99, 1.99, 2.0, 2.0]}, "guest_off_its_site_Å": 0.02, "largest_move_of_a_host_atom_Å": 0.13, "the_cell's_moment_μB": 0, "highest_filled_orbital": {"eV": -0.37, "percent_on_the_guest": 4}, "lowest_empty_orbital": {"eV": 0.95, "percent_on_the_guest": 46}}, "+1": {"nearest_atoms_Å": {"C": [2.03, 2.03, 2.03, 2.03]}, "guest_off_its_site_Å": 0.01, "largest_move_of_a_host_atom_Å": 0.16, "the_cell's_moment_μB": 1, "moment_on_the_guest_μB": 0.3, "highest_filled_orbital": {"eV": 0.78, "percent_on_the_guest": 45}, "lowest_empty_orbital": {"eV": 1.13, "percent_on_the_guest": 46}}, "0": {"is_settled": false, "nearest_atoms_Å": {"C": [2.05, 2.06, 2.06, 2.07]}, "guest_off_its_site_Å": 0.01, "largest_move_of_a_host_atom_Å": 0.18, "the_cell's_moment_μB": 2, "moment_on_the_guest_μB": 0.6, "highest_filled_orbital": {"eV": 0.98, "percent_on_the_guest": 46}, "lowest_empty_orbital": {"eV": 1.31, "percent_on_the_guest": 46}}, "-1": {"nearest_atoms_Å": {"C": [2.09, 2.09, 2.09, 2.09]}, "guest_off_its_site_Å": 0.01, "largest_move_of_a_host_atom_Å": 0.21, "the_cell's_moment_μB": 3, "moment_on_the_guest_μB": 0.91, "highest_filled_orbital": {"eV": 1.17, "percent_on_the_guest": 45}, "lowest_empty_orbital": {"eV": 1.88, "percent_on_the_guest": 46}}}}, "HSE06": {"moments_and_shares": "Hirshfeld's and Voronoi's, in our DFT code", "nearest_atoms_of_the_replaced_atom_Å": {"C": [1.89, 1.89, 1.89, 1.89]}, "by_charge": {"+2": {"nearest_atoms_Å": {"C": [1.99, 1.99, 1.99, 2.0]}, "guest_off_its_site_Å": 0.01, "largest_move_of_a_host_atom_Å": 0.12, "the_cell's_moment_μB": 0, "highest_filled_orbital": {"eV": -0.37, "percent_on_the_guest": 2}, "lowest_empty_orbital": {"eV": 1.55, "percent_on_the_guest": 25}}, "+1": {"nearest_atoms_Å": {"C": [2.01, 2.01, 2.01, 2.02]}, "guest_off_its_site_Å": 0.01, "largest_move_of_a_host_atom_Å": 0.15, "the_cell's_moment_μB": 1, "moment_on_the_guest_μB": 0.32, "highest_filled_orbital": {"eV": 0.77, "percent_on_the_guest": 24}, "lowest_empty_orbital": {"eV": 1.76, "percent_on_the_guest": 26}}, "0": {"nearest_atoms_Å": {"C": [2.03, 2.04, 2.04, 2.05]}, "guest_off_its_site_Å": 0.0, "largest_move_of_a_host_atom_Å": 0.16, "the_cell's_moment_μB": 2, "moment_on_the_guest_μB": 0.65, "highest_filled_orbital": {"eV": 0.98, "percent_on_the_guest": 24}, "lowest_empty_orbital": {"eV": 1.94, "percent_on_the_guest": 26}}, "-1": {"nearest_atoms_Å": {"C": [2.07, 2.07, 2.07, 2.07]}, "guest_off_its_site_Å": 0.01, "largest_move_of_a_host_atom_Å": 0.19, "the_cell's_moment_μB": 3, "moment_on_the_guest_μB": 1.01, "highest_filled_orbital": {"eV": 1.2, "percent_on_the_guest": 25}, "lowest_empty_orbital": {"eV": 2.47, "percent_on_the_guest": 22}}}}, "DD-RSH-CAM": {"moments_and_shares": "Hirshfeld's and Voronoi's, in our DFT code", "nearest_atoms_of_the_replaced_atom_Å": {"C": [1.89, 1.89, 1.89, 1.89]}, "by_charge": {"+2": {"nearest_atoms_Å": {"C": [1.99, 1.99, 2.0, 2.0]}, "guest_off_its_site_Å": 0.01, "largest_move_of_a_host_atom_Å": 0.12, "the_cell's_moment_μB": 0, "highest_filled_orbital": {"eV": -0.39, "percent_on_the_guest": 1}, "lowest_empty_orbital": {"eV": 1.86, "percent_on_the_guest": 24}}, "+1": {"nearest_atoms_Å": {"C": [2.01, 2.02, 2.02, 2.02]}, "guest_off_its_site_Å": 0.01, "largest_move_of_a_host_atom_Å": 0.15, "the_cell's_moment_μB": 1, "moment_on_the_guest_μB": 0.31, "highest_filled_orbital": {"eV": 0.76, "percent_on_the_guest": 23}, "lowest_empty_orbital": {"eV": 2.06, "percent_on_the_guest": 25}}, "0": {"nearest_atoms_Å": {"C": [2.03, 2.04, 2.05, 2.06]}, "guest_off_its_site_Å": 0.01, "largest_move_of_a_host_atom_Å": 0.17, "the_cell's_moment_μB": 2, "moment_on_the_guest_μB": 0.65, "highest_filled_orbital": {"eV": 0.97, "percent_on_the_guest": 23}, "lowest_empty_orbital": {"eV": 2.23, "percent_on_the_guest": 25}}, "-1": {"nearest_atoms_Å": {"C": [2.07, 2.07, 2.07, 2.08]}, "guest_off_its_site_Å": 0.01, "largest_move_of_a_host_atom_Å": 0.19, "the_cell's_moment_μB": 3, "moment_on_the_guest_μB": 1.02, "highest_filled_orbital": {"eV": 1.17, "percent_on_the_guest": 23}, "lowest_empty_orbital": {"eV": 2.78, "percent_on_the_guest": 20}}}}}, "structure": {"host": {"relaxed_in": "r²SCAN", "relaxed_by": "our DFT code", "cell": {"a": 4.357}, "sites": [["Si", "4a", 0, 0, 0], ["C", "4c", 0.25, 0.25, 0.25]], "starting_structure": "a measured one from the Crystallography Open Database"}, "defect_in_r²SCAN": {"supercell_vectors_Å": [[0.0, -4.357, 8.713], [8.713, 0.0, 4.357], [-4.357, 8.713, 0.0]], "the_16_nearest_atoms_from_the_guest_by_charge_Å": {"+2": [["C", 1.13, -1.16, -1.14], ["C", -1.15, -1.16, 1.14], ["C", -1.16, 1.14, -1.16], ["C", 1.16, 1.15, 1.16], ["Si", 2.21, 2.19, -0.03], ["Si", -0.03, 2.19, 2.21], ["Si", 2.2, 0.01, -2.21], ["Si", 0.02, 2.2, -2.21], ["Si", -2.22, 2.2, 0.03], ["Si", -2.21, 0.02, 2.2], ["Si", 2.21, -0.05, 2.21], ["Si", -2.22, -0.05, -2.21], ["Si", 2.2, -2.23, 0.03], ["Si", 0.03, -2.23, 2.21], ["Si", -0.04, -2.23, -2.21], ["Si", -2.22, -2.23, -0.04]], "+1": [["C", -1.21, -1.14, 1.16], ["C", 1.2, 1.17, 1.15], ["C", -1.21, 1.17, -1.15], ["C", 1.21, -1.15, -1.17], ["Si", -0.02, -2.19, -2.2], ["Si", 0.01, -2.19, 2.2], ["Si", -0.01, 2.2, 2.2], ["Si", 0.01, 2.2, -2.2], ["Si", -2.22, -2.2, -0.02], ["Si", 2.22, -0.02, 2.2], ["Si", 2.22, -2.2, 0.02], ["Si", 2.22, 2.2, -0.02], ["Si", -2.22, -0.02, -2.2], ["Si", -2.23, 0.03, 2.21], ["Si", 2.22, 0.02, -2.21], ["Si", -2.23, 2.21, 0.03]], "0, not settled": [["C", 1.21, 1.2, 1.15], ["C", 1.21, -1.21, -1.15], ["C", -1.21, 1.21, -1.16], ["C", -1.21, -1.21, 1.16], ["Si", -0.01, 2.19, 2.18], ["Si", 2.2, -0.01, -2.19], ["Si", 2.2, -0.01, 2.19], ["Si", -2.21, 0.0, 2.18], ["Si", 0.0, 2.2, -2.19], ["Si", -2.21, -0.01, -2.18], ["Si", -0.01, -2.21, -2.18], ["Si", 0.0, -2.21, 2.19], ["Si", 2.21, 2.2, -0.02], ["Si", -2.22, 2.21, 0.01], ["Si", 2.21, -2.22, 0.01], ["Si", -2.22, -2.22, -0.01]], "-1": [["C", 1.21, 1.2, 1.21], ["C", 1.2, -1.21, -1.2], ["C", -1.21, -1.21, 1.2], ["C", -1.21, 1.2, -1.21], ["Si", 2.19, 2.18, 0.0], ["Si", 0.01, 2.19, 2.19], ["Si", 2.18, -0.01, -2.19], ["Si", -2.19, -0.01, 2.19], ["Si", 2.19, 0.0, 2.19], ["Si", -2.19, 2.19, -0.01], ["Si", -0.01, 2.19, -2.2], ["Si", -0.01, -2.2, 2.19], ["Si", 2.19, -2.2, 0.0], ["Si", 0.0, -2.2, -2.19], ["Si", -2.2, 0.0, -2.19], ["Si", -2.2, -2.2, 0.01]]}}}, "notes": {"on all the methods": ["Charges from +2 to −4 were calculated, in a supercell of 72 atoms whose images lie 9.7 Å apart. There, at one mean-value k-point, away from Γ, VASP relaxed 41 defect structures with PBEsol, and then, with r²SCAN, the best at each charge that the defect held. A relaxation stops, often at its first step in the second functional, once it is predicted to gain under 4 meV more in the first or 8 meV in the second (16 after its first step), and that gain is counted. One that runs out of steps may have up to 50 meV left. The size correction (after Kumagai and Oba) uses a static permittivity of 9.9. Of the structures in PBEsol, 16 began from random distortions, at charges of +2, +1, 0 and −1. Where PBEsol left other forms near the best there, the lowest few were relaxed in r²SCAN too. That stage found no clearly lower state that is counted.", "An electron that might trap itself beside it wasn't sought.", "Only the nearest neighbours are listed, so longer bonds may be left out.", "Every value leaves out spin–orbit coupling, which in r²SCAN hardly changes the host's gap. It is strong in the 5d shell of Pt, so any level or spin that involves that shell is less sure.", "The host was relaxed with its symmetry kept. On a coarser k-mesh that both codes took, VASP's gap with the supercell's PAW files differs from our DFT code's in HSE06 by +0.004 eV (+0.2%), and in DD-RSH-CAM by +0.025 eV (+1.0%).", "DD-RSH-CAM's share of exact exchange comes from the electronic permittivity in r²SCAN, and wasn't made self-consistent. Fitted to the screening in the random-phase approximation on r²SCAN's bands, its inverse range is 1.45 Å⁻¹.", "The search can still miss a lower structure. In 91 settled defects of a random sample, twelve further random starting structures at each charge that they held lowered the least energy at some Fermi level by over 0.1 eV in 11, in r²SCAN's first supercell. The median of those falls was 0.4 eV (17% of the gap), and the largest 1.9 eV. Counting unstable charges too, 27 of 424 states fell by over 0.1 eV. This record's values include no such further random structures.", "To scale any error here, 0.1 eV is 4.5% of this crystal's gap in HSE06. The tests and other runs of ours that the methods' notes cite mostly used earlier builds of the programs."], "on r²SCAN": ["Aligned by the mean electrostatic potential, HSE06's valence-band top lies 0.49 eV below r²SCAN's, and its conduction-band bottom 0.01 eV above r²SCAN's, whose gap is 1.72 eV with the supercell's settings. Unless it is said below, a deep level stays put while those edges move, so its depth changes by that edge's shift.", "With r²SCAN, VASP also relaxed the states that are stable or nearly so in a larger supercell, of 144 atoms whose images lie 12.7 Å apart, and corrected them likewise. That changed their energies by −0.14 eV at +2, −0.02 eV at +1, +0.01 eV at 0 and 0.00 eV at −1. The results include those changes, while the structures and the relaxation that follows a capture are the first cell's. Any other charge takes the change of the nearest one that was repeated. Counting from the valence-band top, the first cell alone gave (+2/+1) at 0.79 eV; (+1/0) at 1.36 eV; (0/−1) at 1.90 eV. A still larger cell might move (+2/+1) by up to as much again, either way.", "At a charge of 0, with two unpaired electrons and 48% of the atoms' spin on one Pt, it has 4 C at 2.06 Å, where Si had 4 C at 1.89 Å. At a charge of −1, with three unpaired electrons and 50% of the atoms' spin on one Pt, it has 4 C at 2.09 Å, where Si had 4 C at 1.89 Å. At a charge of +1, with one unpaired electron and 46% of the atoms' spin on one Pt, it has 4 C at 2.03 Å, where Si had 4 C at 1.89 Å. At a charge of +2, it has 4 C at 1.99 Å, where Si had 4 C at 1.89 Å.", "At a charge of +2 the defect can capture an electron from the conduction-band bottom, which frees 1.32 eV. The atoms then move, by 0.7 amu^½ Å in mass-weighted distance, and give 0.30 eV to phonons, so the emission peaks at 1.03 eV. Of that relaxation, 0.12 eV is the correction for the cell's size, mostly for the ions' polarisation beyond it. The motion and its forces are only those within the cell. By the forces that set off that motion, the phonons' mean energy is 85 meV, and so the Huang–Rhys factor is 3.5. That makes the band 0.37 eV wide at half its height in the cold, and 0.39 eV at 300 K. The two states' parabolas cross 0.89 eV up, which is the classical barrier to capture without light. Any error in HSE06's gap passes into these energies. Stiff modes rule the phonons' mean energy, so the Huang–Rhys factor is a lower bound. This isn't the light of a transition within Pt's own d or f shells, which wasn't calculated. In our tests of an earlier version of this method in GaN, emission peaks were 0.15 to 0.9 eV too low, or 4 to 26% of its gap.", "Where Pt has a partly filled d or f shell, its levels are less sure, since r²SCAN misplaces such a shell. The spin isn't settled, since in the first supercell, with no unpaired electrons the charge of 0 lies only about 0.11 eV higher than with two.", "With the Fermi level at the valence-band top, the formation energy is 13.57 eV at a charge of −3 and 17.31 eV at −4. By these runs those charges are never stable, and in a larger cell the defect may not keep them.", "The chemical potentials rest on energies at 0 K in r²SCAN, by our DFT code, of the elements, the host and any competing phases, each relaxed within its symmetry and searched for lower magnetic states in small cells. Those phases were picked from lists of known and predicted crystals by earlier calculations and learned potentials' estimates, so one may have been missed. Unmeasured cells that seem to be only the host with a little of the guest weren't counted."], "on HSE06": ["Our DFT code then relaxed the perfect cell and eight of the defect's structures in HSE06, on the same lattice. The perfect cell's atoms hardly moved. The valence-band top is the perfect cell's highest level, moved by HSE06's step from its k-point to the true top, and the gap of 2.2 eV is HSE06's by our DFT code.", "At each structure's end our DFT code searched for a lower electronic state, with the net spin free. The atoms were held in that search, so it can miss a state that is lower only once they have moved. For the states that count it found none more than 0.03 eV lower.", "With r²SCAN, VASP also relaxed the states that are stable or nearly so in a larger supercell, of 144 atoms whose images lie 12.7 Å apart, and corrected them likewise. That changed their energies by −0.14 eV at +2, −0.02 eV at +1, +0.01 eV at 0 and 0.00 eV at −1. HSE06 wasn't run in that cell, and its energies at those charges are given the same changes. A still larger cell might move a level by up to as much again, either way. Any other charge takes the change of the nearest one that was repeated.", "As the Fermi level rises through the gap, the defect's charge goes from +2 to +1, then 0, then −1. (+2/+1) lies 0.72 eV above the valence-band top and 1.51 eV below the conduction-band bottom. (+1/0) lies 1.22 eV above the valence-band top and 1.01 eV below the conduction-band bottom. (0/−1) lies 1.72 eV above the valence-band top and 0.50 eV below the conduction-band bottom.", "Counting from the valence-band top, the study from r²SCAN's energies, in the same gap, has (+2/+1) at 0.90 eV; (+1/0) at 1.40 eV; (0/−1) at 1.89 eV.", "At a charge of 0, with two unpaired electrons and 32% of the atoms' spin on one Pt, it has 4 C at 2.04 Å, where Si had 4 C at 1.89 Å. At a charge of +1, with one unpaired electron and 32% of the atoms' spin on one Pt, it has 4 C at 2.01 Å, where Si had 4 C at 1.89 Å. At a charge of −1, with three unpaired electrons and 34% of the atoms' spin on one Pt, it has 4 C at 2.07 Å, where Si had 4 C at 1.89 Å. At a charge of +2, it has 4 C at 1.99 Å, where Si had 4 C at 1.89 Å.", "The defect's own relaxation in HSE06 gained 0.01 eV at +2, 0.01 eV at +1, 0.01 eV at 0, 0.01 eV at −1, 0.01 eV at −2, 0.01 eV at −3 and 0.01 eV at −4.", "At a charge of 0 the defect can capture a hole from the valence-band top, which frees 1.22 eV. The atoms then move, by 0.7 amu^½ Å in mass-weighted distance, and give 0.29 eV to phonons, so the emission peaks at 0.93 eV. Of that relaxation, 0.10 eV is the correction for the cell's size, mostly for the ions' polarisation beyond it. The motion and its forces are only those within the cell. By the forces that set off that motion, the phonons' mean energy is 81 meV, and so the Huang–Rhys factor is 3.6. That makes the band 0.36 eV wide at half its height in the cold, and 0.38 eV at 300 K. The two states' parabolas cross 0.73 eV up, which is the classical barrier to capture without light. Any error in HSE06's gap passes into these energies. Stiff modes rule the phonons' mean energy, so the Huang–Rhys factor is a lower bound. This isn't the light of a transition within Pt's own d or f shells, which wasn't calculated. This hybrid's light, as it's calculated here, wasn't checked against measurement.", "Where Pt has a partly filled d or f shell, its levels are less sure, since its starting structures and spins come from semilocal functionals, and a hybrid too can misplace such a shell."], "on DD-RSH-CAM": ["Our DFT code then relaxed the perfect cell and eight of the defect's structures in DD-RSH-CAM, on the same lattice. The perfect cell's atoms hardly moved. The valence-band top is the perfect cell's highest level, moved by DD-RSH-CAM's step from its k-point to the true top, and the gap of 2.4 eV is DD-RSH-CAM's by our DFT code. DD-RSH-CAM's share of exact exchange falls from 100% at short range to 15% at long range, which is the inverse of the crystal's electronic permittivity, and is half way between at 0.3 Å.", "At each structure's end our DFT code searched for a lower electronic state, with the net spin free. The atoms were held in that search, so it can miss a state that is lower only once they have moved. For the states that count it found none more than 0.03 eV lower.", "With r²SCAN, VASP also relaxed the states that are stable or nearly so in a larger supercell, of 144 atoms whose images lie 12.7 Å apart, and corrected them likewise. That changed their energies by −0.14 eV at +2, −0.02 eV at +1, +0.01 eV at 0 and 0.00 eV at −1. DD-RSH-CAM wasn't run in that cell, and its energies at those charges are given the same changes. A still larger cell might move a level by up to as much again, either way. Any other charge takes the change of the nearest one that was repeated.", "As the Fermi level rises through the gap, the defect's charge goes from +2 to +1, then 0, then −1. (+2/+1) lies 0.87 eV above the valence-band top and 1.58 eV below the conduction-band bottom. (+1/0) lies 1.36 eV above the valence-band top and 1.08 eV below the conduction-band bottom. (0/−1) lies 1.85 eV above the valence-band top and 0.59 eV below the conduction-band bottom.", "Counting from the valence-band top, the study from r²SCAN's energies, in HSE06's gap of 2.2 eV, has (+2/+1) at 0.90 eV; (+1/0) at 1.40 eV; (0/−1) at 1.89 eV. That puts (+2/+1) 1.32 eV, (+1/0) 0.83 eV and (0/−1) 0.34 eV below HSE06's conduction-band bottom.", "At a charge of 0, with two unpaired electrons and 32% of the atoms' spin on one Pt, it has 4 C at 2.03 to 2.06 Å, where Si had 4 C at 1.89 Å. At a charge of +1, with one unpaired electron and 45% of the atoms' spin on one Pt and one C, it has 4 C at 2.02 Å, where Si had 4 C at 1.89 Å. At a charge of −1, with three unpaired electrons and 34% of the atoms' spin on one Pt, it has 4 C at 2.07 Å, where Si had 4 C at 1.89 Å. At a charge of +2, it has 4 C at 2.00 Å, where Si had 4 C at 1.89 Å.", "The defect's own relaxation in DD-RSH-CAM gained 0.01 eV at +2, 0.01 eV at +1, 0.01 eV at 0, 0.01 eV at −1, 0.00 eV at −2, 0.00 eV at −3 and 0.00 eV at −4.", "At a charge of 0 the defect can capture a hole from the valence-band top, which frees 1.36 eV. The atoms then move, by 0.7 amu^½ Å in mass-weighted distance, and give 0.29 eV to phonons, so the emission peaks at 1.08 eV. Of that relaxation, 0.10 eV is the correction for the cell's size, mostly for the ions' polarisation beyond it. The motion and its forces are only those within the cell. By the forces that set off that motion, the phonons' mean energy is 82 meV, and so the Huang–Rhys factor is 3.5. That makes the band 0.36 eV wide at half its height in the cold, and 0.38 eV at 300 K. The two states' parabolas cross 1.0 eV up, which is the classical barrier to capture without light. Any error in DD-RSH-CAM's gap passes into these energies. Stiff modes rule the phonons' mean energy, so the Huang–Rhys factor is a lower bound. This isn't the light of a transition within Pt's own d or f shells, which wasn't calculated. This hybrid's light, as it's calculated here, wasn't checked against measurement.", "Where Pt has a partly filled d or f shell, its levels are less sure, since its starting structures and spins come from semilocal functionals, and a hybrid too can misplace such a shell."]}, "run_times": ["HSE06 single point, with a search for lower states, in our DFT code (72 atoms): 85 s on 8 vCPUs (AMD EPYC).", "HSE06 relaxation, with a search for lower states, in our DFT code (72 atoms): 34 s on 8 vCPUs (AMD EPYC).", "HSE06 band edges of the host in our DFT code (2 atoms): 5 s on 16 vCPUs (AMD EPYC).", "HSE06 relaxation, with a search for lower states, in our DFT code, 8 runs (72 atoms): 17 to 26 s each on one H200.", "DD-RSH-CAM single point, with a search for lower states, in our DFT code (72 atoms): 107 s on 8 vCPUs (AMD EPYC).", "DD-RSH-CAM relaxation, with a search for lower states, in our DFT code (72 atoms): 48 s on 8 vCPUs (AMD EPYC).", "DD-RSH-CAM band edges of the host in our DFT code (2 atoms): 7 s on 16 vCPUs (AMD EPYC).", "DD-RSH-CAM relaxation, with a search for lower states, in our DFT code, 8 runs (72 atoms): 25 to 57 s each on one H200.", "HSE06 single point, with a search for lower states, in our DFT code (72 atoms): 25 s on one H200.", "DD-RSH-CAM single point, with a search for lower states, in our DFT code (72 atoms): 33 s on one H200.", "HSE06 single point of a reference in our DFT code, 2 runs (1 to 2 atoms): 7 to 16 s each on 8 vCPUs (AMD EPYC).", "r²SCAN single point, with a search for lower states, in our DFT code, 5 runs (72 atoms): 28 to 201 s each on 8 vCPUs (AMD EPYC, Intel Xeon).", "r²SCAN single point of a reference in our DFT code, 2 runs (1 to 2 atoms): 2 to 3 s each on 8 vCPUs (AMD EPYC).", "G₀W₀ of the host in our DFT code (2 atoms): 6 s on 16 vCPUs (AMD EPYC).", "G₀W₀ of a doped supercell in our DFT code (72 atoms): 37 s on 16 vCPUs (AMD EPYC)."]}